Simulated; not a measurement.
{"formula": "V4C2SbAs", "space_group": "P-6m2", "property": "Bader charges", "method": {"name": "r²SCAN, with Bader's analysis of the density", "program": "our DFT code", "known_error": "In our tests on over 100 crystals, our DFT code's and VASP's mean charges of an element differed by 0.01 e in the median, and by about 0.3 e at most, in perchlorates, where our DFT code's match a calculation with all the electrons."}, "notes": ["Sites are numbered by element in the order of the structure's list, and are given only where an element's atoms differ by 0.05 e or more.", "A Bader charge is not an oxidation state: in a salt it's usually smaller, and in an alloy it also counts how the atoms share the space.", "Our own script averages the atoms' charges, and gives any maximum of the density on a bond between two like atoms of a non-metal or metalloid to those atoms.", "Electrons between the atoms, as in an electride, count as an atom's unless the density has a maximum there.", "The values leave out spin–orbit coupling.", "The remaining notes are on the crystal's structure and ground state.", "r²SCAN can give a metal moments that are too large, or that the real one lacks, and can choose the wrong order."], "caution": "The crystal's structure or ground state is in some doubt; see the notes after the results.", "structure": {"cell": {"a": 3.132, "c": 11.938}, "sites": [["V", "2g", 0, 0, 0.3525], ["V", "2h", "1/3", "2/3", 0.183], ["C", "2i", "2/3", "1/3", 0.2642], ["Sb", "1a", 0, 0, 0], ["As", "1d", "1/3", "2/3", 0.5]], "relaxed_in": "r²SCAN", "starting_structure": "a calculated one from the Open Quantum Materials Database"}, "values": {"mean_charges_e": {"V": 1.3, "C": -1.81, "Sb": -0.65, "As": -0.95}, "charges_of_unlike_sites_e": {"V1": 1.34, "V2": 1.26}, "mean_basin_volumes_Å3": {"V": 9.1, "C": 11.6, "Sb": 23.3, "As": 18.7}}, "ground_state": {"method": "r²SCAN", "program": "our DFT code", "energy_above_hull_meV_per_atom": 84, "magnetic_order": "antiferromagnetic", "kind_of_order_is_decided_in_this_method": false}, "notes_on_the_results": {"notes": ["The remaining notes are on the crystal's structure and ground state.", "The magnetic order is undecided, since the lowest states are too close to rank with confidence."]}, "run_times": {"this_property": ["Our DFT code, r²SCAN single point with Bader charges (16 atoms, 768 k-points, spin-polarised): 38 s on 16 vCPUs (AMD EPYC)."]}}